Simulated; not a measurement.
{"formula": "Ca2Cr2O5", "space_group": "Ima2", "property": "dielectric response", "method": {"name": "r²SCAN+U (U = 1 eV on Cr) finite displacements for the vibrations and the Born charges, by forces and Berry phases, and HSE06 perturbation theory for the electronic permittivity, at 0 K, in its magnetic order", "program": "dft", "known_error": "In our tests of this method on magnetic insulators in which HSE06 gave a value, most of them with a U, the electronic permittivity was typically 5% from the measured one (12 crystals, whose mean errors reached 10%), and the static one typically 7% (15, many measured at room temperature, whose mean errors reached 21%)."}, "notes": ["Perturbation theory here doesn't take r²SCAN with spin, so the electronic permittivity is HSE06's, on the same structure.", "The indices and the reflectance, at normal incidence, hold well below the gap and above the vibrations, and the polarisability is by Clausius and Mossotti's relation. A single permittivity is a mean over directions, and the single index and the reflectance follow from the mean electronic permittivity. The principal indices are listed lowest first, and the birefringence is their spread.", "Tensors have x along a and y in the plane of a and b, and a Born tensor is that of the atom at its site's listed position, with a row for each direction of the field. An element's sites are numbered in the structure's order.", "The listed frequencies are harmonic, at Γ and transverse, with each degenerate set given once. Stability away from Γ wasn't calculated.", "The static permittivity is for a cell that keeps its shape, so it leaves out any part from a piezoelectric strain.", "The remaining notes are on the crystal's structure and ground state.", "In our tests on oxides, the gap in r²SCAN with a U missed measured ones by 0.5 eV on average, and was about as often too wide as too narrow.", "r²SCAN+U can choose the wrong magnetic order, or give one to a crystal that really has none."], "caution": "Some of these results are doubtful; see the notes after them.", "values": {"static_permittivity": 13.7, "electronic_permittivity": 4.23, "ionic_permittivity": 9.42, "refractive_index": 2.06, "principal_refractive_indices": [1.978, 1.99, 2.198], "birefringence": 0.22, "reflectance_below_the_gap": 0.12, "electronic_polarisability_Å3_per_formula_unit": 13.6, "static_permittivity_tensor": [[14.8, 0, 0], [0, 10.6, 0], [0, 0, 15.5]], "electronic_permittivity_tensor": [[4.83, 0, 0], [0, 3.91, 0], [0, 0, 3.96]], "born_charges_e": [{"site": "Ca", "mean": 2.48, "tensor": [[2.43, 0.13, -0.05], [-0.11, 2.57, 0.02], [-0.13, 0.07, 2.43]]}, {"site": "Cr1", "mean": 3.46, "tensor": [[3.16, 0.17, 0], [-0.35, 3.75, 0], [0, 0, 3.47]]}, {"site": "Cr2", "mean": 3.03, "tensor": [[4.73, 0, 0], [0, 1.98, 0.09], [0, -0.27, 2.36]]}, {"site": "O1", "mean": -2.01, "tensor": [[-1.81, 0, 0], [0, -1.85, -0.54], [0, -0.55, -2.38]]}, {"site": "O2", "mean": -2.42, "tensor": [[-1.65, -0.02, 0], [0.01, -2.9, -0.9], [0.01, -0.98, -2.72]]}, {"site": "O3", "mean": -2.29, "tensor": [[-3.82, 0.66, -0.32], [0.47, -1.61, 0.06], [-0.13, 0.04, -1.43]]}], "infrared_active_frequencies_cm-1": [70, 98, 133, 157, 165, 165, 183, 197, 203, 211, 215, 230, 235, 239, 270, 272, 283, 292, 300, 319, 321, 343, 364, 375, 376, 407, 407, 408, 411, 465, 468, 604, 606, 622, 638, 653, 670, 670, 679], "permittivity_that_each_adds": [0.01, 0.0, 1.5, 0.39, 0.0, 0.01, 0.01, 0.93, 0.15, 0.01, 0.03, 0.12, 0.04, 1.02, 0.06, 0.14, 0.0, 0.02, 0.05, 0.54, 0.0, 1.56, 0.0, 0.0, 0.27, 0.38, 0.48, 0.14, 0.0, 0.04, 0.02, 0.19, 0.48, 0.16, 0.35, 0.27, 0.0, 0.03, 0.0], "other_optical_frequencies_cm-1": [156, 173, 223, 240, 250, 311, 323, 335, 450, 486, 583, 799], "highest_polar_longitudinal_frequency_cm-1": 784}, "structure": {"cell": {"a": 14.945, "b": 5.521, "c": 5.341}, "sites": [["Ca", "8c", 0.1039, 0.0213, 0], ["Cr", "4a", 0, 0, 0.4953], ["Cr", "4b", 0.25, 0.5663, 0.0489], ["O", "4b", 0.25, 0.6197, 0.4026], ["O", "8c", 0.013, 0.7483, 0.2466], ["O", "8c", 0.1357, 0.0576, 0.4856]], "relaxed_in": "r²SCAN+U (U = 1 eV on Cr)", "starting_structure": "a calculated one from the Materials Project"}, "ground_state": {"method": "r²SCAN+U", "program": "dft", "energy_above_hull_meV_per_atom": 157, "magnetic_order": "antiferromagnetic"}, "notes_on_the_results": {"notes": ["Of the 9.42 that the ions add to the mean permittivity, 1.56 comes from the vibration at 343 cm⁻¹ (kinetic energy 74% O and 19% Cr), 1.50 from that at 133 cm⁻¹ (37% Ca, 33% Cr and 30% O) and 1.02 from that at 239 cm⁻¹ (57% Ca, 27% Cr and 16% O). The polar vibrations' mean frequency, weighted by what each adds and taken over inverse squares, is 226 cm⁻¹.", "The lowest optical vibration's kinetic energy is 59% O and 41% Ca, and the highest one's 99% O.", "Where the gap without exact exchange is narrow or closed, as it is here, HSE06's electronic permittivity can be far off.", "For comparison, the crystal was relaxed again and calculated wholly in PBEsol, with a U of 2.8 eV on Cr. Its volume there is 1.3% smaller. That gives a mean electronic permittivity of 5.63 and a static one of 16.5, with the lowest vibration at 46 cm⁻¹. That relaxation, and any run in PBEsol with phonons or Berry phases, count in this record's times, but not in its values."]}, "run_times": {"this_property": ["r²SCAN+U finite-difference Γ-point phonons with their ground state (36 atoms, 60 k-points, spin-polarised): 75 min on 16 vCPUs (AMD EPYC).", "r²SCAN+U single point with Berry-phase polarisation, 30 runs (36 atoms, 147 k-points, spin-polarised): 5.7 to 22 min each on 16 vCPUs (AMD EPYC), summing to 6.1 h.", "HSE06 single point (36 atoms, 18 k-points, spin-polarised): 1.8 min on 16 vCPUs (AMD EPYC).", "HSE06 DFPT permittivity and Born charges with their ground state (36 atoms, 18 k-points, spin-polarised): 92 min on 32 vCPUs (AMD EPYC).", "PBEsol+U single point (36 atoms, 24 k-points, spin-polarised): 53 s on 4 vCPUs (AMD EPYC).", "PBEsol+U single point, 2 runs (36 atoms, spin-polarised): 34 s (96 k-points) and 35 s (100 k-points) on 16 vCPUs (AMD EPYC).", "PBEsol+U relaxation (36 atoms, 50 k-points, spin-polarised, 5 steps): 57 s on 16 vCPUs (AMD EPYC).", "PBEsol+U single point with band energies, 2 runs (36 atoms, 100 k-points, spin-polarised): 62 s (bands at 34 k-points) and 1.7 min (bands at 91 k-points) on 16 vCPUs (AMD EPYC).", "PBEsol+U DFPT Γ-point phonons, permittivity and Born charges with their ground state (36 atoms, 60 k-points, 240-point k-mesh for the field's response in a reduced basis, spin-polarised): 1.8 h on 32 vCPUs (Intel Xeon).", "Together these used 224 vCPU-hours."]}}